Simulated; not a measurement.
{"formula": "NaPbScCl6", "space_group": "P-31c", "property": "spin–orbit splittings at the band edges", "method": {"name": "r²SCAN with spin–orbit coupling", "program": "dft", "known_error": "In our tests on 11 semiconductors with no atom heavier than tellurium, r²SCAN's split-off energies were typically 5% under the measured ones (in Carrier and Wei, arXiv:cond-mat/0403409), while its gaps are usually too narrow, and its spin splittings have had only one test against measurement (Sakano et al., arXiv:1205.3005)."}, "notes": ["The bands, and so the gap, were made self-consistent with spin–orbit coupling, with no atom moved.", "The crystal has an inversion, which with time reversal keeps every level twofold, so no band's spins are split.", "Coordinates of k are in the reciprocal axes of the conventional cell.", "The remaining notes are on the crystal's structure and ground state.", "The gap of a halide in r²SCAN+rVV10 is typically 25 to 35% too narrow, by our tests."], "structure": {"cell": {"a": 6.918, "c": 11.59}, "sites": [["Na", "2b", 0, 0, 0], ["Pb", "2c", "1/3", "2/3", 0.25], ["Sc", "2d", "2/3", "1/3", 0.25], ["Cl", "12i", 0.0429, 0.3679, 0.6259]], "relaxed_in": "r²SCAN+rVV10", "starting_structure": "a calculated one from the Alexandria database"}, "values": {"r²SCAN_gap_without_the_coupling_eV": 3.99, "r²SCAN_gap_with_the_coupling_eV": 3.91, "valence_top_at": "near k = (0.29, −0.13, 0.17)", "conduction_bottom_at": "near k = (0.33, −0.17, 0.33)", "valence_spin_splitting_meV": 0, "valence_spin_splitting_coefficient_α_eV_Å": 0, "conduction_spin_splitting_meV": 0, "conduction_spin_splitting_coefficient_α_eV_Å": 0}, "ground_state": {"method": "r²SCAN+rVV10", "program": "dft", "energy_above_hull_meV_per_atom": 25, "magnetic_order": "none"}, "notes_on_the_results": {"notes": ["Without the coupling, neither edge is a threefold level that lies clear of the other bands, so no split-off energy is given."]}, "run_times": {"this_property": ["r²SCAN single point, 2 runs (18 atoms): 9 s (32 k-points) and 15 s (96 k-points) on 4 vCPUs (Intel Xeon).", "r²SCAN single point with band energies, 2 runs (18 atoms, 32 k-points): 9 s (bands at 26 k-points) and 25 s (bands at 30 k-points) on 16 vCPUs (Intel Xeon).", "r²SCAN single point with band energies (18 atoms, 32 k-points, bands at 12 k-points): 17 s on 4 vCPUs (Intel Xeon).", "r²SCAN+SOC single point with band energies (18 atoms, 32 k-points, with a search for the band edges over many further k-points): 24 s on 16 vCPUs (Intel Xeon).", "Together these used 18 vCPU-minutes."]}}